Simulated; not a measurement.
{"property": "formation energy and charge levels of a defect in a 2D semiconductor or insulator", "host": "monolayer MoTe₂ (2H)", "formula": "MoTe2", "defect": "the atoms of NH₃ on a site of Te", "symbol": "NH₃_Te", "series": ["Groups on a site of Te, in monolayer MoTe₂, with what is put in changing", "Monolayers with NH₃ on the site of an anion, with the host changing"], "method": "Plane-wave PAW DFT in our DFT code, on a free-standing monolayer that repeats only in its plane, with no symmetry and no vibrations. r²SCAN+rVV10 made 108 rough relaxations in a cell of 36 sites at one k-point, from different sites, remade bonds, random moves and net spins, and from the lowest neutral shapes among 120 relaxations in a learned potential. The search had no starts from the learned potential PET-MAD. In 3,051 other cases its starts gave a neutral form over 0.1 eV (4% of a typical gap) below the other first starts' in 1.0%, and such a form of another defect in 2.4%. That test covered only neutral states. r²SCAN+rVV10 relaxed the lowest few at each charge in the main cell of 108 sites at Γ, and HSE06, which has no dispersion here, relaxed the lowest few of those, and each charge's shape at the next. r²SCAN+rVV10 also tried HSE06's lowest. rev-vdW-DF2 relaxed only r²SCAN+rVV10's lowest, or failing that HSE06's. Each of these three functionals has its own lattice, which is held. Forces were brought under 0.025 eV/Å. The charges from −2 to +2 were tried. The screened hybrid is a single point on HSE06's structure. It is r²SCAN with a share of exact exchange that follows the sheet's calculated screening, from 5% at short range to 100% at long range. Spin–orbit coupling is only in the values that name it, which are single points with any moment along the normal. Each listed charge's lowest state in the main cell was tested by our DFT code's search for lower electronic states. A charged cell is corrected to a lone defect by our own form of the dielectric-slab correction (after Komsa and others, Phys. Rev. X 4, 031044), with r²SCAN+rVV10's static polarisabilities and the far atoms' potentials.", "lab_check_and_known_error": "This kind missed its lab check for levels, sites and ionisation energies, and passed it for the type of doping. The levels were measured by tunnelling in Mo and W dichalcogenides on substrates, while these sheets are free, and are themselves uncertain by 0.1 to 0.35 eV. With spin–orbit shifts added, HSE06's one-electron levels missed 21 measured depths by 0.30 eV on average (14% of the gap, against a mark of 10%), mostly by being shallower, and ordered 87% of clearly different pairs rightly. Its charge transition levels missed 12 by 0.29 eV (15%), the screened hybrid's by 0.27 (14%), and both ordered only 55% rightly. HSE06 had the measured type of doping in 24 of 26 cases, and the site, shape or spin in 10 of 14, some of them measured on thicker crystals, and two hosts' ionisation energies missed by 3% on average. Before doubtful measurements were set aside those were 25 of 29, 10 of 15 and, for three hosts, 6%. No formation energy was checked against a measurement. In r²SCAN+rVV10, and mostly in Mo and W dichalcogenides, a cell about twice as large moved formation energies and levels by 0.02 eV on average (under 1% of the mean energy or gap), though a shallow carrier's can move by 0.2. In that functional VASP repeated 49 formation energies to 0.02 eV on average (0.7% of their mean size), and 99 levels to under 0.01 eV (0.3% of the gap). In 59 cases from across this kind, a search with three times the starts found an HSE06 state that was over 0.1 eV lower (4% of a typical gap) at 10 of 195 charges, by up to 0.85 eV, though at none in a Mo or W dichalcogenide.", "definitions": "A defect counts as named while its guests stay near their sites and no other atom leaves its own by most of a bond. Other defects of the same atoms, such as swaps, weren't searched in full. Charge transition levels are thermodynamic, between the lowest shapes and spins found at each charge, and include the weakly screened energy of charging a sheet in vacuum. Of the band gaps, only the screened hybrid's and G₀W₀'s have that energy too, so a level just beyond another method's edge (a negative depth) can be inside a free sheet's gap. The screened hybrid's depths can be a few tenths of an eV too large, as its gap is mostly wider than G₀W₀'s and lacks spin–orbit coupling. A substrate or a dielectric would narrow the gap, and make donors and acceptors shallower. A carrier spreads over the cell if its mean weight on the outer half of the atoms is over 60% of that on all. A charge that is only such a carrier isn't counted, and a method that doesn't hold a charge has no value for its levels. A defect that is positive at mid-gap acts as a donor, and one that is negative as an acceptor, while a neutral one may still be a deep trap. There two charges are given where a level lies within 0.1 eV, and a neutral defect's spread carrier counts as given up. The screening length is 2π times the in-plane polarisability. One-electron levels are Kohn–Sham eigenvalues above that method's valence band, aligned by the far atoms with no charge correction. They're among the ten bands on either side of the last filled one, less those that spread over the cell. Without spin or spin–orbit coupling each holds two electrons. HSE06's solid reservoirs have r²SCAN+rVV10's cells, which are scaled to its own minimum unless they hold layers, chains or molecules. In a limit that is rich in one of the host's elements, the monolayer sets the other's, and no further compound is considered. A method in which the monolayer is unstable against its elements has no such limits. Heights count from the bent sheet, and nearest atoms are in Å from the defect's middle, with z along the normal. Moments are Hirshfeld's. A small v is a vacancy.", "notes": ["In HSE06 and r²SCAN+rVV10 neutral NH₃_Te is metastable, since the same atoms are lower as another defect, which is described at the end. No barrier between them was calculated, and no other neutral value is of that form.", "NH₃_Te(-1) has opposed moments in HSE06, which favours them, so it may be a broken-symmetry stand-in for the true spin state. Its largest moment is 0.9 μB there, and 0.8 in r²SCAN+rVV10.", "NH₃_Te(-2) has opposed moments in HSE06, which favours them, so it may be a broken-symmetry stand-in for the true spin state. Its largest moment is 0.9 μB there, and 0.5 in r²SCAN+rVV10.", "In HSE06 the charge +2 is stable over less than 0.15 eV, which is within the method's error."], "host_values": {"lattice_constants_Å": {"HSE06": [3.512], "r²SCAN+rVV10": [3.54], "rev-vdW-DF2": [3.538]}, "bonds_in_HSE06_Å": {"Mo–Te": [2.7]}, "band_gap_eV": {"HSE06": 1.57, "screened hybrid": 1.9, "r²SCAN+rVV10": 1.17, "rev-vdW-DF2": 1.11, "r²SCAN+rVV10 with spin–orbit coupling": 1.04, "G₀W₀ from r²SCAN, on HSE06's structure": 1.67}, "valence_band_from_the_vacuum_eV": {"HSE06": -5.22, "screened hybrid": -5.4, "r²SCAN+rVV10": -5.08, "rev-vdW-DF2": -5.08, "r²SCAN+rVV10 with spin–orbit coupling": -4.95}, "static_screening_length_in_r²SCAN+rVV10_Å": 67.6, "carriers_trapped_by_the_perfect_sheet": {"about": "In the same cells and methods, the sheet with no defect was searched for a pair of holes or of electrons that traps itself, from joined atoms and broken bonds, and in HSE06 for a single carrier, from a few distortions. A positive depth means that they are lower trapped than in the band, and a negative one that the state is metastable. No barrier to trapping was calculated, and none of this was checked against a measurement.", "states": [{"carriers": "an electron", "structure_in_HSE06": "No bond is made or broken. The largest moment is 0.78 μB, on Mo.", "transition": "(0/-1)", "below_the_conduction_band_eV": {"HSE06": -0.06, "screened hybrid": 0.02}}, {"carriers": "two electrons", "structure_in_HSE06": "No bond is made or broken. The largest moment is 0.80 μB, on Mo.", "transition": "(0/-2)", "below_the_conduction_band_eV": {"HSE06": -0.33, "screened hybrid": -0.24}}]}, "formation_energy_eV_per_formula_unit": {"HSE06": -1.0, "r²SCAN+rVV10": -0.66, "rev-vdW-DF2": -0.53}}, "formation_energy_when_neutral_eV": {"caution": "Some of these results are doubtful; see the notes after them.", "from N₂ gas, H₂ gas and solid Te (P3_121)": {"HSE06": 1.32, "r²SCAN+rVV10": 0.96, "rev-vdW-DF2": 0.99}, "on the two limits": "They are lower bounds, since a guest's own compounds with the host's elements may form first, which can raise them by several eV.", "Mo-rich, with N from N₂ gas and H from H₂ gas": {"HSE06": 0.82, "r²SCAN+rVV10": 0.63, "rev-vdW-DF2": 0.72}, "Te-rich, with N from N₂ gas and H from H₂ gas": {"HSE06": 1.32, "r²SCAN+rVV10": 0.96, "rev-vdW-DF2": 0.99}, "notes_on_the_results": {"caution": ["At the charge 0 the same atoms were 1.4 eV lower as another defect, in HSE06, which isn't counted."]}}, "charge_with_the_Fermi_level_at_mid_gap": {"HSE06": "0", "screened hybrid": "+1 or 0", "r²SCAN+rVV10": "0", "rev-vdW-DF2": "0"}, "charges_stable_within_the_gap": {"HSE06": [2, 1, 0, -1], "screened hybrid": [2, 1, 0, -1]}, "charge_transition_levels": [{"transition": "(+2/+1)", "from_the_vacuum_eV": {"HSE06": -5.07, "screened hybrid": -4.98, "r²SCAN+rVV10": -5.04, "rev-vdW-DF2": -4.99, "r²SCAN+rVV10 with spin–orbit coupling": -5.02}, "above_the_valence_band_eV": {"HSE06": 0.15, "screened hybrid": 0.42, "r²SCAN+rVV10": 0.04, "rev-vdW-DF2": 0.09, "r²SCAN+rVV10 with spin–orbit coupling": -0.07}, "below_the_conduction_band_eV": {"HSE06": 1.42, "screened hybrid": 1.48, "r²SCAN+rVV10": 1.14, "rev-vdW-DF2": 1.01, "r²SCAN+rVV10 with spin–orbit coupling": 1.11}}, {"transition": "(+1/0)", "caution": "Some of these results are doubtful; see the notes after them.", "from_the_vacuum_eV": {"HSE06": -4.56, "screened hybrid": -4.53, "r²SCAN+rVV10": -4.62, "rev-vdW-DF2": -4.69, "r²SCAN+rVV10 with spin–orbit coupling": -4.61}, "above_the_valence_band_eV": {"HSE06": 0.66, "screened hybrid": 0.87, "r²SCAN+rVV10": 0.45, "rev-vdW-DF2": 0.39, "r²SCAN+rVV10 with spin–orbit coupling": 0.34}, "below_the_conduction_band_eV": {"HSE06": 0.91, "screened hybrid": 1.03, "r²SCAN+rVV10": 0.72, "rev-vdW-DF2": 0.72, "r²SCAN+rVV10 with spin–orbit coupling": 0.7}, "notes_on_the_results": {"caution": ["At the charge 0 the same atoms were 1.4 eV lower as another defect, in HSE06, which isn't counted."]}}, {"transition": "(0/-1)", "caution": "Some of these results are doubtful; see the notes after them.", "from_the_vacuum_eV": {"HSE06": -4.04, "screened hybrid": -3.92, "r²SCAN+rVV10": -3.96, "rev-vdW-DF2": -3.9, "r²SCAN+rVV10 with spin–orbit coupling": -3.94}, "above_the_valence_band_eV": {"HSE06": 1.18, "screened hybrid": 1.47, "r²SCAN+rVV10": 1.11, "rev-vdW-DF2": 1.18, "r²SCAN+rVV10 with spin–orbit coupling": 1.0}, "below_the_conduction_band_eV": {"HSE06": 0.39, "screened hybrid": 0.43, "r²SCAN+rVV10": 0.06, "rev-vdW-DF2": -0.08, "r²SCAN+rVV10 with spin–orbit coupling": 0.04}, "notes_on_the_results": {"caution": ["At the charge 0 the same atoms were 1.4 eV lower as another defect, in HSE06, which isn't counted."]}}, {"transition": "(-1/-2)", "from_the_vacuum_eV": {"HSE06": -3.42, "screened hybrid": -3.33, "r²SCAN+rVV10": -3.42, "rev-vdW-DF2": -3.56, "r²SCAN+rVV10 with spin–orbit coupling": -3.41}, "above_the_valence_band_eV": {"HSE06": 1.8, "screened hybrid": 2.06, "r²SCAN+rVV10": 1.65, "rev-vdW-DF2": 1.52, "r²SCAN+rVV10 with spin–orbit coupling": 1.53}, "below_the_conduction_band_eV": {"HSE06": -0.23, "screened hybrid": -0.16, "r²SCAN+rVV10": -0.48, "rev-vdW-DF2": -0.41, "r²SCAN+rVV10 with spin–orbit coupling": -0.5}, "notes_on_the_results": {"caution": ["In HSE06 and the screened hybrid the perfect sheet's own level for trapped electrons is deeper than this one or within 0.2 eV of it, so in this step the defect holds them little better, if at all."]}}], "agreement_of_the_methods": "HSE06, r²SCAN+rVV10 and rev-vdW-DF2 agree on the sign of the formation energy from the elements, and span 0.36 eV, or 27% of the largest. HSE06, screened hybrid, r²SCAN+rVV10 and rev-vdW-DF2 agree on its charge at mid-gap, though a level lies close to there. From the vacuum, the 4 functionals' (+2/+1) levels span 0.09 eV, or 6% of HSE06's gap. From the vacuum, the 4 functionals' (+1/0) levels span 0.16 eV, or 10% of HSE06's gap. From the vacuum, the 4 functionals' (0/-1) levels span 0.14 eV, or 9% of HSE06's gap. From the vacuum, the 4 functionals' (-1/-2) levels span 0.23 eV, or 15% of HSE06's gap.", "states": [{"charge": 2, "method": "HSE06", "net_spin_μB": 0, "structure": "One N lies 0.82 Å inwards from a site of Te, with 1 H at 1.01 Å and 3 Mo at 2.11 (×2) and 2.13 Å. One H lies 0.19 Å outwards from a site of Te, with 1 N at 1.01 Å. One H lies 0.14 Å from the sheet's middle plane, in a hollow, with 3 Mo at 1.95 (×2) and 1.97 Å. One H lies 0.14 Å from the sheet's middle plane, in a hollow, with 3 Mo at 1.94 (×2) and 1.97 Å.", "Bader_charges_e": ["N -1.28", "H +0.40", "H -0.35", "H -0.35"], "one_electron_levels_in_the_gap_eV": {"HSE06": ["1.35: empty, 75% on Mo, 20% on Te", "1.54: empty, 65% on Mo, 30% on Te"], "r²SCAN+rVV10 with spin–orbit coupling": ["0.82 (×2): empty", "0.87 (×2): empty", "1.02 (×2): empty"]}, "charge_correction_eV": 2.57, "nearest_atoms": ["N 0.00 0.53 0.88", "H 0.00 0.52 1.89", "H -1.77 -0.53 -0.21", "H 1.77 -0.53 -0.22", "Mo 3.46 -1.49 -0.07", "Mo -3.46 -1.49 -0.07", "Mo 0.00 -1.34 -0.12", "Mo -1.63 1.43 -0.13", "Mo 1.63 1.43 -0.13", "Te 1.73 -2.57 -1.88", "Te -1.73 -2.57 -1.88", "Te 3.54 0.54 -1.88", "Te -3.54 0.54 -1.88", "Te -1.69 -2.47 1.74", "Te 1.69 -2.47 1.74", "Te 3.43 0.54 1.74", "Te -3.43 0.54 1.74", "Te 0.00 0.53 -2.13", "Te -1.71 3.44 1.72", "Te 1.71 3.44 1.72", "Mo 1.73 -4.54 -0.03", "Mo -1.73 -4.54 -0.03", "Mo 5.24 1.53 -0.03", "Mo -5.24 1.53 -0.03", "Mo 0.00 4.52 -0.06"], "next_states_found": [{"higher_by_eV": {"HSE06": 0.59}, "net_spin_μB": 0, "structure": "One N lies 0.58 Å inwards and 0.23 Å sideways from a site of Te, with 2 H at 1.02 and 1.05 Å and 3 Mo at 2.19 (×2) and 2.52 Å. One H lies 0.30 Å outwards and 0.74 Å sideways from a site of Te, with 1 N at 1.02 Å. One H lies in the sheet's middle plane, in a hollow, with 3 Mo at 1.96 Å. One H lies 0.14 Å inwards and 0.73 Å sideways from a site of Te, with 1 N at 1.05 Å and 1 Mo at 2.09 Å."}]}, {"charge": 1, "method": "HSE06", "net_spin_μB": 1, "structure": "One N lies 0.80 Å inwards and 0.14 Å sideways from a site of Te, with 1 H at 1.01 Å and 3 Mo at 2.10 Å. One H lies 0.22 Å outwards and 0.15 Å sideways from a site of Te, with 1 N at 1.01 Å. One H lies 0.14 Å from the sheet's middle plane, in a hollow, with 3 Mo at 1.94 (×2) and 1.98 Å. One H lies 0.14 Å from the sheet's middle plane, in a hollow, with 3 Mo at 1.94 (×2) and 1.99 Å. Of the host's atoms, these have drawn together: Mo–Mo from 3.51 to 3.12 Å (×2).", "largest_moments_μB": ["Mo 0.75", "Mo 0.57", "Mo -0.22", "Mo -0.12", "Mo 0.08", "Mo -0.06"], "Bader_charges_e": ["N -1.28", "H +0.39", "H -0.36", "H -0.36"], "one_electron_levels_in_the_gap_eV": {"HSE06": ["0.35: up, filled, 72% on Mo, 26% on Te"], "r²SCAN+rVV10 with spin–orbit coupling": ["0.42: filled", "0.96: empty"]}, "charge_correction_eV": 0.65, "nearest_atoms": ["N 0.00 0.54 0.90", "H 0.00 0.55 1.91", "H -1.79 -0.54 -0.23", "H 1.79 -0.55 -0.23", "Mo 1.63 1.38 -0.14", "Mo -1.62 1.39 -0.14", "Mo -0.01 -1.28 -0.14", "Mo -3.47 -1.59 -0.08", "Mo 3.47 -1.59 -0.08", "Te -3.54 0.44 -1.89", "Te 3.54 0.44 -1.89", "Te 1.69 -2.70 -1.83", "Te -1.69 -2.70 -1.83", "Te -3.42 0.44 1.72", "Te 3.42 0.44 1.73", "Te 1.65 -2.60 1.67", "Te -1.65 -2.59 1.68", "Te 0.00 0.50 -2.17", "Te -1.70 3.37 1.71", "Te 1.71 3.36 1.71", "Mo -5.23 1.43 -0.04", "Mo 5.24 1.43 -0.04", "Mo 0.01 4.43 -0.07"], "next_states_found": [{"higher_by_eV": {"HSE06": 0.02}, "net_spin_μB": 1, "structure": "One N lies 0.44 Å inwards and 0.42 Å sideways from a site of Te, with 2 H at 1.02 Å and 2 Mo at 2.18 Å. From it, that site's other neighbours are 1 Mo at 3.00 Å. One H lies 0.43 Å outwards and 0.93 Å sideways from a site of Te, with 1 N at 1.01 Å. One H lies in the sheet's middle plane, in a hollow, with 3 Mo at 1.96 and 2.02 (×2) Å. One H lies 0.14 Å inwards and 0.56 Å sideways from a site of Te, with 1 N at 1.02 Å."}, {"higher_by_eV": {"HSE06": 0.07}, "net_spin_μB": 1, "structure": "One N lies 0.88 Å inwards from a site of Te, with 1 H at 1.01 Å and 3 Mo at 2.12 and 2.15 (×2) Å. One H lies 0.13 Å outwards from a site of Te, with 1 N at 1.01 Å. One H lies 0.10 Å from the sheet's middle plane, bridging two atoms, with 2 Mo at 1.83 and 1.88 Å. One H lies 0.13 Å from the sheet's middle plane, in a hollow, with 3 Mo at 1.93 (×2) and 1.95 Å."}]}, {"charge": 0, "method": "HSE06", "net_spin_μB": 0, "structure": "One N lies 0.32 Å inwards and 0.60 Å sideways from a site of Te, with 2 H at 1.01 Å and 2 Mo at 2.16 and 2.19 Å. From it, that site's other neighbours are 1 Mo at 3.22 Å. One H lies 0.54 Å outwards and 1.12 Å sideways from a site of Te, with 1 N at 1.01 Å. One H lies 0.44 Å from the sheet's middle plane, bridging two atoms, with 2 Mo at 1.81 and 1.85 Å. One H lies 0.41 Å sideways from a site of Te, with 1 N at 1.01 Å.", "Bader_charges_e": ["N -1.22", "H +0.36", "H -0.33", "H +0.38"], "one_electron_levels_in_the_gap_eV": {"HSE06": ["0.17: filled, 67% on Mo, 26% on Te, 7% on H"], "r²SCAN+rVV10 with spin–orbit coupling": ["0.13 (×2): filled"]}, "nearest_atoms": ["N 0.32 0.45 1.46", "H 0.35 0.98 2.32", "H -0.99 -0.90 0.41", "H 0.31 -0.53 1.73", "Mo -0.01 -2.27 -0.25", "Mo -1.32 0.90 0.10", "Mo 1.88 0.94 0.04", "Te 1.99 2.99 1.79", "Te -3.21 -0.20 1.75", "Te 0.24 -0.13 -1.87", "Te -1.58 -3.21 1.74", "Te -1.53 2.95 1.84", "Mo -3.32 -2.30 -0.07", "Te 1.79 -3.10 1.65", "Te -3.21 -0.12 -1.69", "Te 3.63 -0.11 1.80", "Te -1.69 -3.30 -1.98", "Mo 0.20 3.97 0.02", "Mo 3.65 -2.11 -0.01"], "next_states_found": [{"higher_by_eV": {"HSE06": 0.04}, "net_spin_μB": 0, "structure": "One N lies 0.44 Å inwards and 0.72 Å sideways from a site of Te, with 2 H at 1.01 Å and 2 Mo at 2.17 Å. From it, that site's other neighbours are 1 Mo at 3.50 Å. One H lies 1.23 Å from the sheet's middle plane, leaning from its nearest atom, with 1 Mo at 1.63 Å. One H lies 0.22 Å inwards and 0.27 Å sideways from a site of Te, with 1 N at 1.01 Å. One H lies 0.46 Å outwards and 1.19 Å sideways from a site of Te, with 1 N at 1.01 Å."}, {"higher_by_eV": {"HSE06": 0.08}, "net_spin_μB": 0, "structure": "One N lies 0.17 Å outwards and 0.51 Å sideways from a site of Te, with 3 H at 1.02 Å and 1 Mo at 2.33 Å. From it, that site's other neighbours are 2 Mo at 3.28 Å. One H lies 0.73 Å outwards and 1.04 Å sideways from a site of Te, with 1 N at 1.02 Å. One H lies 0.78 Å outwards and 1.03 Å sideways from a site of Te, with 1 N at 1.02 Å. One H lies 0.10 Å inwards and 0.47 Å sideways from a site of Te, with 1 N at 1.02 Å. Its moments are opposed (a broken-symmetry state), so this isn't a true gap between multiplets."}]}, {"charge": -1, "method": "HSE06", "net_spin_μB": 1, "structure": "One N lies 0.20 Å inwards and 0.60 Å sideways from a site of Te, with 2 H at 1.01 Å and 2 Mo at 2.14 and 2.18 Å. From it, that site's other neighbours are 1 Mo at 3.30 Å. One H lies 0.62 Å outwards and 1.15 Å sideways from a site of Te, with 1 N at 1.01 Å. One H lies 1.22 Å inwards and 1.31 Å sideways from a site of Te, with 2 Mo at 1.75 and 1.85 Å. One H lies 0.12 Å outwards and 0.48 Å sideways from a site of Te, with 1 N at 1.01 Å. Of the host's atoms, these have drawn together: Mo–Mo from 3.51 to 3.02 Å.", "largest_moments_μB": ["Mo 0.89", "Mo 0.80", "Mo -0.60", "Mo 0.34", "Mo -0.32", "Mo -0.22", "Mo -0.10"], "Bader_charges_e": ["N -1.21", "H +0.35", "H -0.35", "H +0.38"], "one_electron_levels_in_the_gap_eV": {"HSE06": ["0.13: up, filled, 67% on Mo, 28% on Te, 5% on H", "0.34: up, filled, 69% on Mo, 29% on Te", "0.18: down, filled, 69% on Mo, 27% on Te", "0.25: down, filled, 65% on Mo, 32% on Te"], "r²SCAN+rVV10 with spin–orbit coupling": ["0.10: filled", "0.15: filled", "0.24: filled", "0.44: filled"]}, "charge_correction_eV": 0.62, "nearest_atoms": ["N 0.29 0.45 1.57", "H 0.31 1.02 2.41", "H -0.92 -0.96 0.53", "H 0.32 -0.51 1.88", "Mo -0.07 -2.27 -0.26", "Mo -1.23 0.81 0.12", "Mo 1.78 0.93 0.06", "Te 1.89 3.01 1.79", "Te -1.67 -3.18 1.72", "Te -3.31 -0.13 1.71", "Te 0.18 -0.15 -1.92", "Te -1.67 2.95 1.78", "Mo -3.42 -2.27 -0.07", "Te 1.71 -3.09 1.65", "Te 3.55 -0.09 1.81", "Te -3.31 -0.04 -1.63", "Te -1.79 -3.25 -1.99", "Mo 0.12 4.01 0.03", "Mo 3.56 -2.09 -0.01"], "next_states_found": [{"higher_by_eV": {"HSE06": 0.06}, "net_spin_μB": 1, "structure": "One N lies 0.47 Å outwards and 0.48 Å sideways from a site of Te, with 3 H at 1.02 Å and 1 Mo at 2.33 Å. From it, that site's other neighbours are 2 Mo at 3.35 Å. One H lies 0.59 Å outwards and 0.85 Å sideways from a site of Te, with 1 N at 1.02 Å. One H lies 1.24 Å outwards and 1.13 Å sideways from a site of Te, with 1 N at 1.02 Å. One H lies 0.55 Å outwards and 0.80 Å sideways from a site of Te, with 1 N at 1.02 Å. Its moments are opposed (a broken-symmetry state), so this isn't a true gap between multiplets."}, {"higher_by_eV": {"HSE06": 0.1}, "net_spin_μB": 1, "structure": "One N lies 0.47 Å inwards and 0.73 Å sideways from a site of Te, with 2 H at 1.02 Å and 2 Mo at 2.16 Å. From it, that site's other neighbours are 1 Mo at 3.59 Å. One H lies 1.12 Å from the sheet's middle plane, leaning from its nearest atom, with 1 Mo at 1.63 Å. One H lies 0.33 Å inwards and 0.28 Å sideways from a site of Te, with 1 N at 1.02 Å. One H lies 0.46 Å outwards and 1.13 Å sideways from a site of Te, with 1 N at 1.01 Å."}]}, {"charge": -2, "method": "HSE06", "net_spin_μB": 0, "structure": "One N lies 0.11 Å inwards and 0.53 Å sideways from a site of Te, with 2 H at 1.02 Å and 2 Mo at 2.13 Å. From it, that site's other neighbours are 1 Mo at 3.27 Å. One H lies 0.70 Å outwards and 1.14 Å sideways from a site of Te, with 1 N at 1.02 Å. One H lies 0.40 Å from the sheet's middle plane, bridging two atoms, with 2 Mo at 1.79 and 1.81 Å. One H lies 0.25 Å outwards and 0.43 Å sideways from a site of Te, with 1 N at 1.01 Å. Of the host's atoms, these have drawn together: Mo–Mo from 3.51 to 2.75 Å.", "largest_moments_μB": ["Mo 0.88", "Mo -0.80", "Mo 0.78", "Mo -0.77", "Mo 0.66", "Mo -0.66", "Mo -0.64"], "Bader_charges_e": ["N -1.21", "H +0.35", "H -0.36", "H +0.38"], "one_electron_levels_in_the_gap_eV": {"HSE06": ["0.25: up, filled, 65% on Mo, 34% on Te", "0.32: up, filled, 67% on Mo, 31% on Te", "0.19: down, filled, 66% on Mo, 30% on Te", "0.26: down, filled, 64% on Mo, 34% on Te", "0.46: down, filled, 67% on Mo, 30% on Te"], "r²SCAN+rVV10 with spin–orbit coupling": ["0.11 (×2): filled", "0.28 (×2): filled", "0.41: filled", "0.46: filled"]}, "charge_correction_eV": 2.54, "nearest_atoms": ["N 0.32 0.43 1.65", "H 0.36 1.04 2.46", "H -0.96 -0.95 0.35", "H 0.27 -0.52 1.99", "Mo -1.06 0.82 0.07", "Mo 0.18 -2.21 -0.28", "Mo 1.69 0.76 0.04", "Te -1.51 -3.13 1.67", "Te 2.06 2.95 1.71", "Te -3.17 -0.10 1.69", "Te -1.54 2.95 1.75", "Mo -3.40 -2.26 -0.06", "Te 0.26 -0.16 -2.06", "Te 1.88 -3.07 1.66", "Te -3.19 -0.03 -1.63", "Te -1.65 -3.21 -1.95", "Te 3.67 -0.08 1.74", "Mo 0.23 4.00 0.01"], "next_states_found": [{"higher_by_eV": {"HSE06": 0.16}, "net_spin_μB": 2, "structure": "One N lies 0.50 Å outwards and 0.52 Å sideways from a site of Te, with 3 H at 1.02 Å and 1 Mo at 2.32 Å. From it, that site's other neighbours are 2 Mo at 3.41 Å. One H lies 0.62 Å outwards and 0.84 Å sideways from a site of Te, with 1 N at 1.02 Å. One H lies 1.27 Å outwards and 1.17 Å sideways from a site of Te, with 1 N at 1.02 Å. One H lies 0.57 Å outwards and 0.79 Å sideways from a site of Te, with 1 N at 1.02 Å. Its moments are opposed (a broken-symmetry state), so this isn't a true gap between multiplets."}, {"higher_by_eV": {"HSE06": 0.16}, "net_spin_μB": 0, "structure": "One N lies 0.60 Å sideways from a site of Te, with 2 H at 1.02 Å and 2 Mo at 2.12 Å. From it, that site's other neighbours are 1 Mo at 3.41 Å. One H lies 0.74 Å outwards and 1.25 Å sideways from a site of Te, with 1 N at 1.02 Å. One H lies 1.12 Å inwards and 1.28 Å sideways from a site of Te, with 2 Mo at 1.74 and 1.84 Å. One H lies 0.37 Å outwards and 0.37 Å sideways from a site of Te, with 1 N at 1.01 Å. Of the host's atoms, these have drawn together: Mo–Mo from 3.51 to 2.61 Å."}]}], "lowest_neutral_shapes_of_the_search": [{"method": "r²SCAN+rVV10, roughly, in the small cell", "above_the_lowest_eV": 0.0, "net_spin_μB": 0, "structure": "One N lies 0.44 Å inwards and 0.73 Å sideways from a site of Te, with 2 H at 1.02 Å and 2 Mo at 2.19 Å. From it, that site's other neighbours are 1 Mo at 3.52 Å. One H lies 1.17 Å from the sheet's middle plane, leaning from its nearest atom, with 1 Mo at 1.63 Å. One H lies 0.23 Å inwards and 0.27 Å sideways from a site of Te, with 1 N at 1.02 Å. One H lies 0.46 Å outwards and 1.20 Å sideways from a site of Te, with 1 N at 1.01 Å."}, {"method": "r²SCAN+rVV10, roughly, in the small cell", "above_the_lowest_eV": 0.01, "net_spin_μB": 0, "structure": "One N lies 0.31 Å inwards and 0.61 Å sideways from a site of Te, with 2 H at 1.02 Å and 2 Mo at 2.18 and 2.22 Å. From it, that site's other neighbours are 1 Mo at 3.26 Å. One H lies 0.54 Å outwards and 1.15 Å sideways from a site of Te, with 1 N at 1.02 Å. One H lies 1.32 Å inwards and 1.37 Å sideways from a site of Te, with 2 Mo at 1.80 and 1.90 Å. One H lies 0.40 Å sideways from a site of Te, with 1 N at 1.01 Å."}, {"method": "r²SCAN+rVV10, roughly, in the small cell", "above_the_lowest_eV": 0.26, "net_spin_μB": 2, "structure": "One N lies 0.12 Å outwards and 0.50 Å sideways from a site of Te, with 3 H at 1.02 Å and 1 Mo at 2.33 Å. From it, that site's other neighbours are 2 Mo at 3.28 Å. One H lies 0.69 Å outwards and 1.02 Å sideways from a site of Te, with 1 N at 1.02 Å. One H lies 0.75 Å outwards and 1.02 Å sideways from a site of Te, with 1 N at 1.02 Å. One H lies 0.17 Å inwards and 0.48 Å sideways from a site of Te, with 1 N at 1.02 Å."}, {"method": "r²SCAN+rVV10, roughly, in the small cell", "above_the_lowest_eV": 0.29, "net_spin_μB": 2, "structure": "One N lies 0.51 Å inwards and 0.43 Å sideways from a site of Te, with 2 H at 1.02 Å and 2 Mo at 2.18 and 2.20 Å. From it, that site's other neighbours are 1 Mo at 3.15 Å. One H lies 0.41 Å outwards and 0.84 Å sideways from a site of Te, with 1 N at 1.02 Å. One H lies 0.05 Å from the sheet's middle plane, in a hollow, with 3 Mo at 2.00 (×2) and 2.04 Å. One H lies 0.33 Å inwards and 0.61 Å sideways from a site of Te, with 1 N at 1.02 Å."}], "the_same_neutral_atoms_as_another_defect": {"lower_by_eV": {"HSE06": 1.35, "r²SCAN+rVV10": 1.38}, "method": "HSE06", "net_spin_μB": 0, "structure": "One N lies 0.87 Å inwards from a site of Te, with 1 H at 1.01 Å and 3 Mo at 2.09 Å. One H lies 0.15 Å outwards from a site of Te, with 1 N at 1.01 Å. One H lies 2.53 Å outwards and 0.40 Å sideways from a site of Te, with 1 H at 0.75 Å. One H lies 2.54 Å outwards and 0.35 Å sideways from a site of Te, with 1 H at 0.75 Å. No covalent bond's length joins the H₂ to the sheet."}, "run_times": ["r²SCAN+rVV10 single point in our DFT code (36 atoms): 14 s on 4 vCPUs (AMD EPYC).", "r²SCAN+rVV10 rough relaxations of the search, up to eight in turn, in our DFT code, 22 runs (39 atoms): 75 to 1,514 s each on 4 vCPUs (AMD EPYC 9755).", "relaxations with a learned potential, and not DFT (39 atoms): 7 s on one shared H100.", "r²SCAN+rVV10 single point in our DFT code, 7 runs (108 to 111 atoms): 46 to 563 s each on 16 vCPUs (AMD EPYC, AMD EPYC 9755, Intel Xeon 6975P-C).", "r²SCAN+rVV10 relaxation in our DFT code, 21 runs (111 atoms): 178 to 1,845 s each on 16 vCPUs (AMD EPYC 9755, Intel Xeon 6975P-C, Intel Xeon Platinum 8375C).", "HSE06 single point in our DFT code (108 atoms): 408 s on 16 vCPUs (AMD EPYC).", "HSE06 relaxation in our DFT code, 22 runs (111 atoms): 16 to 89 s each on one H100.", "r²SCAN+rVV10 search for a lower electronic state in our DFT code, 8 runs (111 atoms): 959 to 1,746 s each on 16 vCPUs (AMD EPYC 9755, Intel Xeon 6975P-C, Intel Xeon Platinum 8488C).", "HSE06 search for a lower electronic state in our DFT code, 10 runs (111 atoms): 76 to 332 s each on one H100.", "screened hybrid single point in our DFT code (108 atoms): 43 s on one H200.", "screened hybrid single point with a search for a lower electronic state in our DFT code, 5 runs (111 atoms): 65 to 246 s each on one H100.", "rev-vdW-DF2 single point in our DFT code (108 atoms): 52 s on 16 vCPUs (AMD EPYC).", "rev-vdW-DF2 relaxation with a search for a lower electronic state in our DFT code, 5 runs (111 atoms): 183 to 849 s each on 16 vCPUs (AMD EPYC 9755, Intel Xeon 6975P-C).", "r²SCAN+rVV10 spin–orbit single point in our DFT code (108 atoms): 17 s on one H100.", "r²SCAN+rVV10 spin–orbit single point with a search for a lower electronic state in our DFT code, 5 runs (111 atoms): 30 to 142 s each on one H100.", "r²SCAN+rVV10 search for a lower electronic state in our DFT code, in which at least one calculation stopped for want of memory (111 atoms): 557 s on 16 vCPUs (AMD EPYC 9755).", "r²SCAN+rVV10 search for a lower electronic state in our DFT code (111 atoms): 34 s on one H100."]}